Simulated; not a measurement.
{"formula": "CuAlSeS", "space_group": "I2_12_12_1", "property": "vacancy", "of": {"defect": "Se vacancy", "charge": 0}, "method": {"name": "r²SCAN supercell, relaxed in a fixed cell", "program": "dft", "known_error": "In 25 pure metals the vacancy's energy was 0.3 eV from the measured one on average and up to 1.1 eV off, and five vacancies other than O's in compounds with a gap were 0.2 to 1.1 eV too low; no alloy or metallic compound was checked, and of magnetic compounds only two oxides, whose O vacancies were 0.3 and 0.9 eV too high."}, "notes": ["It is in a supercell of 64 atoms that repeats every 10.9 Å.", "In the compound the chemical potential of Se is at most its element's, and wherever it is lower, the vacancy costs less by as much.", "Only the neutral defect was calculated, though in a crystal with a gap a charged one may cost less.", "The remaining notes are on the crystal's structure and ground state.", "r²SCAN puts Cu's and Ag's filled d levels too high, so such a compound's gap is typically 0.6 to 1.1 eV too narrow, and can close."], "structure": {"cell": {"a": 5.447, "b": 5.436, "c": 10.765}, "sites": [["Cu", "4c", 0, 0.25, 0.1395], ["Al", "4c", 0, 0.25, 0.6297], ["Se", "4b", 0.25, 0.4978, 0], ["S", "4a", 0.2614, 0, 0.25]], "relaxed_in": "r²SCAN", "starting_structure": "a calculated one from the Materials Project"}, "values": {"formation_energy_with_its_atom_put_in_its_element_eV": 3.37, "the_same_with_no_atom_moved_eV": 4.5, "element_as": "trigonal Se (space group P3_121)", "change_of_net_moment_muB": 0.0}, "ground_state": {"method": "r²SCAN", "program": "dft", "energy_above_hull_meV_per_atom": 9, "magnetic_order": "none"}, "notes_on_the_results": {"notes": ["Relaxing moves the nearest atoms: 2 Al by 0.36 Å inwards; 2 Cu by 0.99 Å inwards. The distances that shorten by 0.4 Å or more, to under 3.6 Å, are 1 Cu–Cu from 4.05 to 2.46 Å, 2 Al–Cu from 3.85 to 2.71 Å, 2 Al–Cu from 3.97 to 2.87 Å and 1 Al–Al from 3.90 to 3.43 Å.", "The crystal's gap in r²SCAN is 1.82 eV, and the vacancy leaves 2.0 empty states in it, about 1.1 eV above the valence band. Its filled levels lie in the valence band or near it, so any electrons that it frees lie that low, which doesn't rule out a deep donor.", "A learned potential (PET-OMat) gave DFT its first guess. It also pushed the atoms around this vacancy to look for other minima, and the lowest that it reached in that way led DFT to the form that counts. Such a search can miss a still lower one. Also relaxed: the same site from its first guess, 0.21 eV higher (its largest move is Al's 0.53 Å and its shortest new contact is Al–Al at 2.86 Å)."]}, "run_times": {"this_property": ["The learned potential PET-OMat, relaxations of a supercell with a vacancy (63 atoms, 1 defect position): 48 s on 16 vCPUs (AMD EPYC).", "r²SCAN relaxation in a fixed cell, 4 runs (4 k-points): from 20 s (63 atoms, 8 steps) to 23 s (64 atoms, 5 steps) on 16 vCPUs (AMD EPYC), summing to 85 s.", "r²SCAN single point, 7 runs (63 atoms): from 23 s (4 k-points, spin-polarised) to 48 s (3×3×3 k-mesh) on 16 vCPUs (AMD EPYC), summing to 3.4 min.", "r²SCAN single point (63 atoms, 4 k-points): 48 s on 4 vCPUs (AMD EPYC).", "r²SCAN single point, 2 runs (8 atoms): 8 s (32 k-points) and 34 s (216 k-points) on 4 vCPUs (AMD EPYC).", "Together these used 96 vCPU-minutes.", "Its runs, timed or not, include those on the perfect crystal, but not any shared ones behind its element's energy."]}}